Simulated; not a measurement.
{"formula": "CsTi2Cl7", "space_group": "P2/c", "property": "altermagnetism and spin splitting", "method": {"name": "r²SCAN+U+rVV10 (U = 1.4 eV on Ti)", "program": "dft", "known_error": "Its classing of a given order agreed with a second analysis for all 137 antiferromagnets in our tests, so it is as sure as the calculated order and structure."}, "notes": ["These values belong to the calculated collinear order, which may well not be the real one, and another order would have others.", "In the calculated order, spins are opposed in all of the Ti–Ti pairs at 3.58 Å and in none at 3.78 Å. The real crystal's pattern can be another.", "The remaining notes are on the crystal's structure and ground state.", "In our tests on five chlorides and bromides, the gap in r²SCAN with a U was up to 1.5 eV too narrow.", "r²SCAN+U+rVV10 can choose the wrong magnetic order, or give one to a crystal that really has none.", "A U can give moments to a compound with one d electron that really has none, as it does the metal SrVO₃, and VO₂, whose ions really pair."], "structure": {"cell": {"a": 6.916, "b": 6.232, "c": 12.014, "beta": 92.28}, "sites": [["Cs", "2e", 0, 0.1239, 0.25], ["Ti", "4g", 0.4281, 0.2593, 0.5683], ["Cl", "2f", 0.5, 0.9217, 0.25], ["Cl", "4g", 0.1356, 0.377, 0.6237], ["Cl", "4g", 0.2746, 0.0821, 0.9972], ["Cl", "4g", 0.383, 0.4245, 0.3822]], "relaxed_in": "r²SCAN+U+rVV10 (U = 1.4 eV on Ti)", "starting_structure": "a measured one from the Crystallography Open Database"}, "values": {"is_altermagnet": false, "largest_spin_moment_within_a_sphere_μB": 0.79, "best_other_order_less_best_altermagnet_meV_per_magnetic_atom": -2.5}, "ground_state": {"method": "r²SCAN+U+rVV10", "program": "dft", "energy_above_hull_meV_per_atom": 0, "magnetic_order": "antiferromagnetic", "kind_of_order_is_decided_in_this_method": false}, "notes_on_the_results": {"notes": ["It isn't an altermagnet, since a translation takes one spin's atoms to the other's, which makes the two spins' bands the same at every k-point. Of the orders that were searched, the best altermagnet lies 2.5 meV per Ti higher. That compares the best order of each sort on the structure and k-points of the search's rougher runs, and so leaves out what each gains by relaxing."]}}